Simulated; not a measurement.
{"formula": "HfTaMn", "space_group": "I4mm", "property": "Bader charges", "method": {"name": "r²SCAN, with Bader's analysis of the density", "program": "our DFT code", "known_error": "In our tests on over 100 crystals, our DFT code's and VASP's mean charges of an element differed by 0.01 e in the median, and by about 0.3 e at most, in perchlorates, where our DFT code's match a calculation with all the electrons."}, "notes": ["A Bader charge is not an oxidation state: in a salt it's usually smaller, and in an alloy it also counts how the atoms share the space.", "Our own script averages the atoms' charges, and gives any maximum of the density on a bond between two like atoms of a non-metal or metalloid to those atoms.", "Electrons between the atoms, as in an electride, count as an atom's unless the density has a maximum there.", "The values leave out spin–orbit coupling."], "values": {"mean_charges_e": {"Hf": 0.97, "Ta": -0.05, "Mn": -0.92}, "mean_basin_volumes_Å3": {"Hf": 15.2, "Ta": 18.6, "Mn": 15.7}}, "structure": {"cell": {"a": 3.13, "c": 10.086}, "sites": [["Hf", "2a", 0, 0, 0], ["Ta", "2a", 0, 0, 0.3017], ["Mn", "2a", 0, 0, 0.6635]], "relaxed_in": "r²SCAN", "starting_structure": "a calculated one from the Alexandria database"}, "ground_state": {"method": "r²SCAN", "program": "our DFT code", "energy_above_hull_meV_per_atom": 112, "magnetic_order": "none"}, "notes_on_the_results": {"notes": ["The remaining notes are on the crystal's structure and ground state.", "Another structure of this formula, one from Alexandria in space group Imma, lies 74 meV per atom below the crystal."]}, "run_times": {"this_property": ["Our DFT code, r²SCAN single point with Bader charges (3 atoms, 3,969 k-points): 47 s on 4 vCPUs (Intel Xeon)."]}}